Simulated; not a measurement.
{"series": "Core levels of the products of the adsorption of HfCp2Cl2 on the metals, nitrides and oxides that meet in selective deposition", "what_changes": "the surface", "about": "These values are gathered from the members' own records, and the series may have further members that aren't given here. A pair of members is compared in the methods that have both. The methods disagree on it if two put it in opposite orders, each by more than any stated margin, and it's otherwise too close to tell if one is within that margin. Signs are counted likewise. A percentage is null where the mean size is within the margin. Agreement between methods doesn't show that they're right.", "quantities": [{"quantity": "Hf 4f7/2 binding energy from the Fermi level, in eV", "methods_and_checks": ["Plane-wave PAW DFT in VASP 6.6.1, as the difference of total energies with and without a core hole, corrected on a surface for the hole's periodic images. Each functional takes the same structure, which r²SCAN+rVV10 in our DFT code relaxed, mostly from a learned potential's proposal. Each element's binding energies are tied to one measured line, so the functionals' agreement on their size shows little, and it's their changes between members that test them. The runs have a frozen core, and on our test molecules r²SCAN's 2p shifts of Al, Si, P and S were on average 6 to 7% larger than all-electron PySCF's, by up to 0.6 eV, and some metals' were off by as large a share or more. A small shift whose initial- and final-state parts nearly cancel can be off by a larger one. A member with unlike atoms of an element gives the sort that its note names. Unless the quantity names an element, that atom can be of another element from one member to the next, as the one that binds comes first. Outside metals each face has its own zero, its vacuum level, so a change of binding energy between faces includes that of their potentials, and spectra wouldn't show it as it stands. Members can differ in their site and coverage, and their own records have the known errors."], "members": [{"member": "bare Ru(0001)", "note": "4f7/2 of Hf in C10H10ClHf, bonded to 10 C and Cl, and to 3 Ru of the surface; its own record has a doubt; its sort is unchecked against measurements", "r²SCAN": 15.67, "RPBE": 15.55, "PBEsol": 15.48}, {"member": "bare Mo(110)", "note": "4f7/2 of Hf in C10H9ClHf, bonded to 10 C and Cl, and to 3 Mo of the surface; its sort is unchecked against measurements", "r²SCAN": 15.49, "RPBE": 15.41, "PBEsol": 15.35}, {"member": "bare W(110)", "note": "4f7/2 of Hf in C10H9ClHf, bonded to 10 C and Cl, and to 3 W of the surface; its sort is unchecked against measurements", "r²SCAN": 15.46, "RPBE": 15.36, "PBEsol": 15.31}], "agreement": {"margin": 0.1, "all methods": {"on_each_member's_sign": {"agree": 3, "disagree": 0}, "on_each_pair's_order": {"agree": 2, "disagree": 0, "too_close_to_tell": 1}}, "RPBE against r²SCAN": {"on_each_member's_sign": {"agree": 3, "disagree": 0}, "on_each_pair's_order": {"agree": 2, "disagree": 0, "too_close_to_tell": 1}, "mean_difference": -0.1, "mean_absolute_difference_as_percent_of_the_mean_size": 0.6, "mean_absolute_difference_in_changes_between_members_as_percent_of_their_mean_size": 19.0}, "PBEsol against r²SCAN": {"on_each_member's_sign": {"agree": 3, "disagree": 0}, "on_each_pair's_order": {"agree": 2, "disagree": 0, "too_close_to_tell": 1}, "mean_difference": -0.16, "mean_absolute_difference_as_percent_of_the_mean_size": 1.0, "mean_absolute_difference_in_changes_between_members_as_percent_of_their_mean_size": 23.8}}}, {"quantity": "shift from free HfCp2Cl2's Hf bonded to 2 Cl and 10 C, in eV", "methods_and_checks": ["Plane-wave PAW DFT in VASP 6.6.1, as the difference of total energies with and without a core hole, corrected on a surface for the hole's periodic images. Each functional takes the same structure, which r²SCAN+rVV10 in our DFT code relaxed, mostly from a learned potential's proposal. Each element's binding energies are tied to one measured line, so the functionals' agreement on their size shows little, and it's their changes between members that test them. The runs have a frozen core, and on our test molecules r²SCAN's 2p shifts of Al, Si, P and S were on average 6 to 7% larger than all-electron PySCF's, by up to 0.6 eV, and some metals' were off by as large a share or more. A small shift whose initial- and final-state parts nearly cancel can be off by a larger one. A member with unlike atoms of an element gives the sort that its note names. Unless the quantity names an element, that atom can be of another element from one member to the next, as the one that binds comes first. Outside metals each face has its own zero, its vacuum level, so a change of binding energy between faces includes that of their potentials, and spectra wouldn't show it as it stands. Members can differ in their site and coverage, and their own records have the known errors."], "members": [{"member": "bare Ru(0001)", "note": "4f7/2 of Hf in C10H10ClHf, bonded to 10 C and Cl, and to 3 Ru of the surface; counted from free HfCp2Cl2's Hf bonded to 2 Cl and 10 C; its own record has a doubt; its sort is unchecked against measurements", "r²SCAN": -1.5, "RPBE": -1.52, "PBEsol": -1.29}, {"member": "bare Mo(110)", "note": "4f7/2 of Hf in C10H9ClHf, bonded to 10 C and Cl, and to 3 Mo of the surface; counted from free HfCp2Cl2's Hf bonded to 2 Cl and 10 C; its sort is unchecked against measurements", "r²SCAN": -2.08, "RPBE": -2.09, "PBEsol": -1.86}, {"member": "bare W(110)", "note": "4f7/2 of Hf in C10H9ClHf, bonded to 10 C and Cl, and to 3 W of the surface; counted from free HfCp2Cl2's Hf bonded to 2 Cl and 10 C; its sort is unchecked against measurements", "r²SCAN": -1.83, "RPBE": -1.89, "PBEsol": -1.72}], "agreement": {"margin": 0.1, "all methods": {"on_each_member's_sign": {"agree": 3, "disagree": 0}, "on_each_pair's_order": {"agree": 3, "disagree": 0}}, "RPBE against r²SCAN": {"on_each_member's_sign": {"agree": 3, "disagree": 0}, "on_each_pair's_order": {"agree": 3, "disagree": 0}, "mean_difference": -0.03, "mean_absolute_difference_as_percent_of_the_mean_size": 1.7, "mean_absolute_difference_in_changes_between_members_as_percent_of_their_mean_size": 8.6}, "PBEsol against r²SCAN": {"on_each_member's_sign": {"agree": 3, "disagree": 0}, "on_each_pair's_order": {"agree": 3, "disagree": 0}, "mean_difference": 0.18, "mean_absolute_difference_as_percent_of_the_mean_size": 10.0, "mean_absolute_difference_in_changes_between_members_as_percent_of_their_mean_size": 19.0}}}, {"quantity": "Cl 2p3/2 binding energy from the Fermi level, in eV", "methods_and_checks": ["Plane-wave PAW DFT in VASP 6.6.1, as the difference of total energies with and without a core hole, corrected on a surface for the hole's periodic images. Each functional takes the same structure, which r²SCAN+rVV10 in our DFT code relaxed, mostly from a learned potential's proposal. Each element's binding energies are tied to one measured line, so the functionals' agreement on their size shows little, and it's their changes between members that test them. The runs have a frozen core, and on our test molecules r²SCAN's 2p shifts of Al, Si, P and S were on average 6 to 7% larger than all-electron PySCF's, by up to 0.6 eV, and some metals' were off by as large a share or more. A small shift whose initial- and final-state parts nearly cancel can be off by a larger one. A member with unlike atoms of an element gives the sort that its note names. Unless the quantity names an element, that atom can be of another element from one member to the next, as the one that binds comes first. Outside metals each face has its own zero, its vacuum level, so a change of binding energy between faces includes that of their potentials, and spectra wouldn't show it as it stands. Members can differ in their site and coverage, and their own records have the known errors."], "members": [{"member": "bare Ru(0001)", "note": "2p3/2 of Cl, bonded to 3 Ru of the surface; its own record has a doubt; its sort is unchecked against measurements", "r²SCAN": 198.98, "RPBE": 199.02, "PBEsol": 199.08}, {"member": "bare Mo(110)", "note": "2p3/2 of Cl, bonded to 3 Mo of the surface; its sort is unchecked against measurements", "r²SCAN": 199.36, "RPBE": 199.39, "PBEsol": 199.42}, {"member": "bare W(110)", "note": "2p3/2 of Cl, bonded to 3 W of the surface; its sort is unchecked against measurements", "r²SCAN": 199.72, "RPBE": 199.74, "PBEsol": 199.77}], "agreement": {"margin": 0.1, "all methods": {"on_each_member's_sign": {"agree": 3, "disagree": 0}, "on_each_pair's_order": {"agree": 3, "disagree": 0}}, "RPBE against r²SCAN": {"on_each_member's_sign": {"agree": 3, "disagree": 0}, "on_each_pair's_order": {"agree": 3, "disagree": 0}, "mean_difference": 0.03, "mean_absolute_difference_as_percent_of_the_mean_size": 0.0, "mean_absolute_difference_in_changes_between_members_as_percent_of_their_mean_size": 2.7}, "PBEsol against r²SCAN": {"on_each_member's_sign": {"agree": 3, "disagree": 0}, "on_each_pair's_order": {"agree": 3, "disagree": 0}, "mean_difference": 0.07, "mean_absolute_difference_as_percent_of_the_mean_size": 0.0, "mean_absolute_difference_in_changes_between_members_as_percent_of_their_mean_size": 6.8}}}, {"quantity": "shift from free HfCp2Cl2's Cl bonded to Hf, in eV", "methods_and_checks": ["Plane-wave PAW DFT in VASP 6.6.1, as the difference of total energies with and without a core hole, corrected on a surface for the hole's periodic images. Each functional takes the same structure, which r²SCAN+rVV10 in our DFT code relaxed, mostly from a learned potential's proposal. Each element's binding energies are tied to one measured line, so the functionals' agreement on their size shows little, and it's their changes between members that test them. The runs have a frozen core, and on our test molecules r²SCAN's 2p shifts of Al, Si, P and S were on average 6 to 7% larger than all-electron PySCF's, by up to 0.6 eV, and some metals' were off by as large a share or more. A small shift whose initial- and final-state parts nearly cancel can be off by a larger one. A member with unlike atoms of an element gives the sort that its note names. Unless the quantity names an element, that atom can be of another element from one member to the next, as the one that binds comes first. Outside metals each face has its own zero, its vacuum level, so a change of binding energy between faces includes that of their potentials, and spectra wouldn't show it as it stands. Members can differ in their site and coverage, and their own records have the known errors."], "members": [{"member": "bare Ru(0001)", "note": "2p3/2 of Cl, bonded to 3 Ru of the surface; counted from free HfCp2Cl2's Cl bonded to Hf; its own record has a doubt; its sort is unchecked against measurements", "r²SCAN": -0.17, "RPBE": -0.25, "PBEsol": -0.02}, {"member": "bare Mo(110)", "note": "2p3/2 of Cl, bonded to 3 Mo of the surface; counted from free HfCp2Cl2's Cl bonded to Hf; its sort is unchecked against measurements", "r²SCAN": -0.2, "RPBE": -0.31, "PBEsol": -0.12}, {"member": "bare W(110)", "note": "2p3/2 of Cl, bonded to 3 W of the surface; counted from free HfCp2Cl2's Cl bonded to Hf; its sort is unchecked against measurements", "r²SCAN": 0.45, "RPBE": 0.28, "PBEsol": 0.41}], "agreement": {"margin": 0.1, "all methods": {"on_each_member's_sign": {"agree": 2, "disagree": 0, "too_close_to_tell": 1}, "on_each_pair's_order": {"agree": 2, "disagree": 0, "too_close_to_tell": 1}}, "RPBE against r²SCAN": {"on_each_member's_sign": {"agree": 3, "disagree": 0}, "on_each_pair's_order": {"agree": 2, "disagree": 0, "too_close_to_tell": 1}, "mean_difference": -0.12, "mean_absolute_difference_as_percent_of_the_mean_size": 43.9, "mean_absolute_difference_in_changes_between_members_as_percent_of_their_mean_size": 13.8}, "PBEsol against r²SCAN": {"on_each_member's_sign": {"agree": 2, "disagree": 0, "too_close_to_tell": 1}, "on_each_pair's_order": {"agree": 2, "disagree": 0, "too_close_to_tell": 1}, "mean_difference": 0.0633, "mean_absolute_difference_as_percent_of_the_mean_size": 32.9, "mean_absolute_difference_in_changes_between_members_as_percent_of_their_mean_size": 29.2}}}, {"quantity": "C 1s binding energy from the Fermi level, in eV", "methods_and_checks": ["Plane-wave PAW DFT in VASP 6.6.1, as the difference of total energies with and without a core hole, corrected on a surface for the hole's periodic images. Each functional takes the same structure, which r²SCAN+rVV10 in our DFT code relaxed, mostly from a learned potential's proposal. Each element's binding energies are tied to one measured line, so the functionals' agreement on their size shows little, and it's their changes between members that test them. The runs have a frozen core, and on our test molecules r²SCAN's 2p shifts of Al, Si, P and S were on average 6 to 7% larger than all-electron PySCF's, by up to 0.6 eV, and some metals' were off by as large a share or more. A small shift whose initial- and final-state parts nearly cancel can be off by a larger one. A member with unlike atoms of an element gives the sort that its note names. Unless the quantity names an element, that atom can be of another element from one member to the next, as the one that binds comes first. Outside metals each face has its own zero, its vacuum level, so a change of binding energy between faces includes that of their potentials, and spectra wouldn't show it as it stands. Members can differ in their site and coverage, and their own records have the known errors."], "members": [{"member": "bare Ru(0001)", "note": "1s of C in C10H10ClHf, bonded to H, 2 C and Hf, and to Ru of the surface; its own record has a doubt; its sort is unchecked against measurements", "r²SCAN": 284.6, "RPBE": 284.58, "PBEsol": 284.66}, {"member": "bare Mo(110)", "note": "1s of C in C10H9ClHf, bonded to 2 C and Hf, and to 2 Mo of the surface; its sort is unchecked against measurements", "r²SCAN": 284.17, "RPBE": 284.2, "PBEsol": 284.36}, {"member": "bare W(110)", "note": "1s of C in C10H9ClHf, bonded to 2 C and Hf, and to 2 W of the surface; its sort is unchecked against measurements", "r²SCAN": 284.23, "RPBE": 284.27, "PBEsol": 284.44}], "agreement": {"margin": 0.1, "all methods": {"on_each_member's_sign": {"agree": 3, "disagree": 0}, "on_each_pair's_order": {"agree": 2, "disagree": 0, "too_close_to_tell": 1}}, "RPBE against r²SCAN": {"on_each_member's_sign": {"agree": 3, "disagree": 0}, "on_each_pair's_order": {"agree": 2, "disagree": 0, "too_close_to_tell": 1}, "mean_difference": 0.0167, "mean_absolute_difference_as_percent_of_the_mean_size": 0.0, "mean_absolute_difference_in_changes_between_members_as_percent_of_their_mean_size": 14.0}, "PBEsol against r²SCAN": {"on_each_member's_sign": {"agree": 3, "disagree": 0}, "on_each_pair's_order": {"agree": 2, "disagree": 0, "too_close_to_tell": 1}, "mean_difference": 0.153, "mean_absolute_difference_as_percent_of_the_mean_size": 0.1, "mean_absolute_difference_in_changes_between_members_as_percent_of_their_mean_size": 34.9}}}, {"quantity": "shift from free HfCp2Cl2's C bonded to H, 2 C and Hf, in eV", "methods_and_checks": ["Plane-wave PAW DFT in VASP 6.6.1, as the difference of total energies with and without a core hole, corrected on a surface for the hole's periodic images. Each functional takes the same structure, which r²SCAN+rVV10 in our DFT code relaxed, mostly from a learned potential's proposal. Each element's binding energies are tied to one measured line, so the functionals' agreement on their size shows little, and it's their changes between members that test them. The runs have a frozen core, and on our test molecules r²SCAN's 2p shifts of Al, Si, P and S were on average 6 to 7% larger than all-electron PySCF's, by up to 0.6 eV, and some metals' were off by as large a share or more. A small shift whose initial- and final-state parts nearly cancel can be off by a larger one. A member with unlike atoms of an element gives the sort that its note names. Unless the quantity names an element, that atom can be of another element from one member to the next, as the one that binds comes first. Outside metals each face has its own zero, its vacuum level, so a change of binding energy between faces includes that of their potentials, and spectra wouldn't show it as it stands. Members can differ in their site and coverage, and their own records have the known errors."], "members": [{"member": "bare Ru(0001)", "note": "1s of C in C10H10ClHf, bonded to H, 2 C and Hf, and to Ru of the surface; counted from free HfCp2Cl2's C bonded to H, 2 C and Hf; its own record has a doubt; its sort is unchecked against measurements", "r²SCAN": -0.89, "RPBE": -0.98, "PBEsol": -0.78}, {"member": "bare Mo(110)", "note": "1s of C in C10H9ClHf, bonded to 2 C and Hf, and to 2 Mo of the surface; counted from free HfCp2Cl2's C bonded to H, 2 C and Hf; its sort is unchecked against measurements", "r²SCAN": -1.74, "RPBE": -1.78, "PBEsol": -1.52}, {"member": "bare W(110)", "note": "1s of C in C10H9ClHf, bonded to 2 C and Hf, and to 2 W of the surface; counted from free HfCp2Cl2's C bonded to H, 2 C and Hf; its sort is unchecked against measurements", "r²SCAN": -1.39, "RPBE": -1.47, "PBEsol": -1.26}], "agreement": {"margin": 0.1, "all methods": {"on_each_member's_sign": {"agree": 3, "disagree": 0}, "on_each_pair's_order": {"agree": 3, "disagree": 0}}, "RPBE against r²SCAN": {"on_each_member's_sign": {"agree": 3, "disagree": 0}, "on_each_pair's_order": {"agree": 3, "disagree": 0}, "mean_difference": -0.07, "mean_absolute_difference_as_percent_of_the_mean_size": 5.2, "mean_absolute_difference_in_changes_between_members_as_percent_of_their_mean_size": 5.9}, "PBEsol against r²SCAN": {"on_each_member's_sign": {"agree": 3, "disagree": 0}, "on_each_pair's_order": {"agree": 3, "disagree": 0}, "mean_difference": 0.153, "mean_absolute_difference_as_percent_of_the_mean_size": 11.4, "mean_absolute_difference_in_changes_between_members_as_percent_of_their_mean_size": 12.9}}}, {"quantity": "shift from the substrate's own line, of a surface atom that the species has changed, in eV", "methods_and_checks": ["Plane-wave PAW DFT in VASP 6.6.1, as the difference of total energies with and without a core hole, corrected on a surface for the hole's periodic images. Each functional takes the same structure, which r²SCAN+rVV10 in our DFT code relaxed, mostly from a learned potential's proposal. Each element's binding energies are tied to one measured line, so the functionals' agreement on their size shows little, and it's their changes between members that test them. The runs have a frozen core, and on our test molecules r²SCAN's 2p shifts of Al, Si, P and S were on average 6 to 7% larger than all-electron PySCF's, by up to 0.6 eV, and some metals' were off by as large a share or more. A small shift whose initial- and final-state parts nearly cancel can be off by a larger one. A member with unlike atoms of an element gives the sort that its note names. Unless the quantity names an element, that atom can be of another element from one member to the next, as the one that binds comes first. Outside metals each face has its own zero, its vacuum level, so a change of binding energy between faces includes that of their potentials, and spectra wouldn't show it as it stands. Members can differ in their site and coverage, and their own records have the known errors."], "members": [{"member": "bare Ru(0001)", "note": "3d5/2 of surface Ru bonded to H and 9 Ru, and to C of the species; its own record has a doubt; its sort is unchecked against measurements", "r²SCAN": -0.25, "RPBE": -0.24, "PBEsol": -0.21}, {"member": "bare Mo(110)", "note": "3d5/2 of surface Mo bonded to H and 10 Mo, and to C and Hf of the species; its sort is unchecked against measurements", "r²SCAN": -0.11, "RPBE": -0.12, "PBEsol": -0.12}, {"member": "bare W(110)", "note": "4f7/2 of surface W bonded to H and 10 W, and to C and Hf of the species; its sort is unchecked against measurements", "r²SCAN": -0.12, "RPBE": -0.11, "PBEsol": -0.11}], "agreement": {"margin": 0.1, "all methods": {"on_each_member's_sign": {"agree": 3, "disagree": 0}, "on_each_pair's_order": {"agree": 0, "disagree": 0, "too_close_to_tell": 3}}, "RPBE against r²SCAN": {"on_each_member's_sign": {"agree": 3, "disagree": 0}, "on_each_pair's_order": {"agree": 2, "disagree": 0, "too_close_to_tell": 1}, "mean_difference": 0.00333, "mean_absolute_difference_as_percent_of_the_mean_size": 6.2, "mean_absolute_difference_in_changes_between_members_as_percent_of_their_mean_size": null}, "PBEsol against r²SCAN": {"on_each_member's_sign": {"agree": 3, "disagree": 0}, "on_each_pair's_order": {"agree": 0, "disagree": 0, "too_close_to_tell": 3}, "mean_difference": 0.0133, "mean_absolute_difference_as_percent_of_the_mean_size": 12.5, "mean_absolute_difference_in_changes_between_members_as_percent_of_their_mean_size": null}}}]}